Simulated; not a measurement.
{"formula": "TlBaAsS4", "space_group": "P2_1/m", "property": "lattice thermal conductivity", "of": {"temperature_K": 600}, "method": {"name": "the phonons' Boltzmann equation with three-phonon, four-phonon and isotope scattering, and wave-like tunnelling between branches, on forces from r²SCAN+rVV10", "program": "The DFT code, phono3py 4.13 and FourPhonon 1.3, with our own scripts for the force constants", "known_error": "In our tests near 300 K, some in PBEsol, crystals that were too anharmonic for this method or had imaginary modes came out at 0.3 to 4 times the measured value."}, "notes": ["The crystal is taken as perfectly ordered, and any mixing of its elements on one kind of site, as in a solid solution, would usually lower the conductivity, and greatly if their masses differ widely.", "Wavevectors q are in the reciprocal axes of the conventional cell.", "The vibrations are calculated without spin–orbit coupling, which can shift them with such heavy atoms.", "The remaining notes are on the crystal's structure and ground state.", "The gap in r²SCAN+rVV10 is typically 20 to 30% too narrow, by our tests."], "caution": "Some of these results are doubtful; see the notes after them.", "values": {"conductivity_W_per_m_K": null}, "structure": {"cell": {"a": 6.754, "b": 6.775, "c": 8.832, "beta": 107.85}, "sites": [["Tl", "2e", 0.2071, 0.25, 0.4212], ["Ba", "2e", 0.2776, 0.25, 0.9601], ["As", "2e", 0.6887, 0.25, 0.7764], ["S", "2e", 0.8371, 0.25, 0.0358], ["S", "2e", 0.9062, 0.25, 0.6434], ["S", "4f", 0.5159, 0.0042, 0.2766]], "relaxed_in": "r²SCAN+rVV10", "starting_structure": "a calculated one from the Alexandria database"}, "ground_state": {"method": "r²SCAN+rVV10", "program": "dft", "energy_above_hull_meV_per_atom": 3, "magnetic_order": "none"}, "notes_on_the_results": {"notes": ["The conductivity isn't settled, since at 600 K the calculated widths of its phonons are on average 14.9% of their frequencies, and we trust this perturbation theory only up to 8%. Without four-phonon scattering, whose calculated rates are unsure once they are so high, the mean width would be 8.5%. The fitted force constants give no imaginary phonon.", "The solution itself came to 0.32 W/(m K), as a mean over directions. That and the figures below may be far off, and count as no values. In our tests, crystals that were too anharmonic mostly came out at 0.4 to 0.9 times their measured conductivities, but CuI at 4 times. The force constants were fitted to the forces in 100 randomly displaced supercells, with Born charges found by perturbation theory with r²SCAN.", "By direction, the solution came to 0.30 W/(m K) along a, 0.37 along b and 0.31 along c, and its principal values are 0.29, 0.32 and 0.37. The lowest lies 25° from the normal to b and c.", "The heat capacity is 1.48 MJ/(m³ K). In displacements as large as classical thermal motion's, the cubic forces are 27% of the harmonic ones. The strongest bonds set that figure, which says little of a loosely held atom. Over all the modes, most of which carry little heat, the phonons' widths are on average 14.9% of their frequencies, and would be 8.5% without four-phonon scattering. Four-phonon collisions make 30% of the scattering of those that carry the heat.", "Half of the heat is carried by phonons below 21 cm⁻¹, and nine tenths below 207, in a spectrum that reaches 443 and whose widest gap runs from 247 to 369. Half is carried by free paths of over 8.3 nm, in modes that hold 0.44% of the heat capacity. Half is carried by phonons that are faster than 1.3 km/s, and half by those that live longer than 4.6 ps. These medians follow whichever modes still carry the heat, so more scattering can raise them.", "By frequency, in steps of 25 cm⁻¹ from zero, the shares of the heat are 63, 13, 6, 1, 3, 2, 0, 1, 3 and 3%, with 4% above 250. By branch, counted from the lowest at each wavevector, the first 6 carry 27, 21, 21, 3, 2 and 1%, and the other 36 together 26%.", "These are the 8 modes with the largest shares of the heat on this mesh of 567 wavevectors, each with its number of equivalent wavevectors, its frequency, speed and lifetime, and their joint share: branch 3 at q = (0, 0, 1/7), ×2, 14 cm⁻¹, 2.5 km/s, 22 ps, 5.4%; branch 3 at q = (1/9, 0, 0), ×2, 14 cm⁻¹, 2.7 km/s, 10 ps, 3.1%; branch 2 at q = (1/9, 1/9, 0), ×4, 14 cm⁻¹, 2.0 km/s, 8.2 ps, 2.5%; branch 3 at q = (0, 1/9, 0), ×2, 19 cm⁻¹, 3.1 km/s, 5.7 ps, 2.2%; branch 3 at q = (1/9, 0, −1/7), ×2, 22 cm⁻¹, 3.0 km/s, 5.8 ps, 2.2%; branch 1 at q = (1/9, 0, 0), ×2, 7 cm⁻¹, 1.2 km/s, 36 ps, 2.1%; branch 2 at q = (1/9, 0, 0), ×2, 11 cm⁻¹, 2.0 km/s, 12 ps, 2.0%; branch 1 at q = (0, 1/9, 0), ×2, 7 cm⁻¹, 1.3 km/s, 27 ps, 2.0%. The modes nearest Γ also stand for the longer waves that the mesh misses, so their shares, and those of the lowest frequencies, depend on the mesh. The four-phonon rates are sampled at random, so the lifetime and share of a mode that is scattered mostly that way can be far off.", "It would be 31% higher without four-phonon scattering, the same with one isotope of each element, and the same by relaxation times, which treat every collision as resisting the flow. Tunnelling between modes gives 49% of it, or 0.16 W/(m K), which is left out of the shares of the heat above. Our own correction for the longest sound waves, which phono3py's mesh samples poorly, gives 9% of the conductivity. In grains of 100 nm, whose walls scatter every phonon, it is 0.30 W/(m K), or 94% as much. That includes 0.16 W/(m K) of tunnelling, which was calculated again with the walls' scattering added to the modes' widths. Of the heat in those grains, tunnelling aside, half is carried below 22 cm⁻¹ and nine tenths below 220, and the lowest three branches carry 65%. With tunnelling, the conductivity within such a grain is 0.28 W/(m K) along a, 0.35 along b and 0.28 along c. Tunnelling isn't calculated again for the mean values without four-phonon scattering and with one isotope of each element, but is held at 0.16 W/(m K).", "By the fitted force constants, the lowest optical mode at Γ is 28 cm⁻¹, moving the atoms mostly along b, with 62% of its kinetic energy on Tl, 18% on Ba and 13% on S; and the lowest mode of the waves that double the cell, at q = (1/2, 0, 1/2), is 18 cm⁻¹, with 50% of its kinetic energy on Tl, 20% on S, 17% on Ba and 13% on As. Under 40 cm⁻¹ the fit can be off by tens of cm⁻¹, and can hide a weak instability. A mode can be low because its atoms are heavy, so these shares needn't show which atom is held most loosely.", "At 600 K its phonons are strongly damped. Heat then also shifts their frequencies, which is left out, and can change the value by a third or more.", "A separate calculation of its harmonic spectrum, by frozen waves, found no imaginary mode at its own wavevectors."]}, "run_times": {"this_property": ["Drawing of randomly displaced supercells: 1 s on 4 vCPUs (AMD EPYC).", "r²SCAN+rVV10 single point, 104 runs: from 7 s (42 atoms, 2×2×2 k-mesh) to 47 s (70 atoms, 12 k-points) on 16 vCPUs, summing to 32 min.", "r²SCAN DFPT permittivity and Born charges with their ground state (14 atoms, 40 k-points, 90-point k-mesh for the density and further k-points of its own for the field's response): 1.7 min on 16 vCPUs (Intel Xeon).", "phono3py and FourPhonon, phonon Boltzmann transport with three-phonon scattering and randomly sampled four-phonon processes, after a fit of force constants to given forces (14 atoms, 567 three-phonon q-points): 4.5 min on 16 vCPUs (AMD EPYC).", "Together these used 10 vCPU-hours."]}}